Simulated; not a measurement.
{"formula": "Sr3Pd2Sb4", "space_group": "C2/m", "property": "surface energy and work function", "of": {"face": "(1 0 0)", "terminations": ["Sb, with Sb at 0.75 Å beneath it as cut", "Sr, with Pd at 0.62 Å beneath it as cut"]}, "method": {"name": "r²SCAN+rVV10 on a slab", "program": "dft", "known_error": "In our r²SCAN tests, work functions were 0.2 eV too low on average and up to 0.7 (37 faces of 16 crystals), and five elements' mean surface energies within 21% of measurement; compounds' are untested."}, "notes": ["The surface stress is rough: in our test on one face of a metal, it went from 0.8 to 1.9 N/m with the mesh and the thickness.", "The cut breaks 18.5 Sr–Sb (3.42 to 3.65 Å), 9.3 Sr–Pd (3.67 Å) and 2.3 Pd–Sb (2.57 Å) bonds per nm², for the two new faces together.", "The slab's two sides differ, so its energy and stress are their means, and any pair of numbers is in the order of the terminations.", "The slab is bare and stoichiometric. A learned potential (PET-OMat) chose its cut and starting positions, from which r²SCAN+rVV10 relaxed it, with its middle held. A reconstruction may have been missed, and no other thickness was tried.", "The values leave out spin–orbit coupling."], "caution": "Some of these results are doubtful; see the notes after them.", "values": {"mean_surface_energy_J_per_m2": 0.87, "work_function_eV": [4.48, 2.32], "mean_tensile_surface_stress_averaged_over_directions_N_per_m": 0.4, "outer_atoms_move_out_from_slab_middle_A": [{"Sb": -0.13}, {"Sr": -0.22}]}, "structure": {"cell": {"a": 12.016, "b": 4.776, "c": 9.052, "beta": 100.66}, "sites": [["Sr", "2a", 0, 0, 0], ["Sr", "4i", 0.3417, 0, 0.3402], ["Pd", "4i", 0.3943, 0, 0.7138], ["Sb", "4i", 0.0641, 0, 0.3801], ["Sb", "4i", 0.2816, 0, 0.9296]], "relaxed_in": "r²SCAN+rVV10", "starting_structure": "a calculated one from the Alexandria database", "slab": {"atoms": 27, "thickness_A": 17.7, "surface_cell": {"a": 4.78, "b": 9.05, "gamma": 90.0}}}, "ground_state": {"method": "r²SCAN+rVV10", "program": "dft", "energy_above_hull_meV_per_atom": 36, "magnetic_order": "none"}, "notes_on_the_results": {"notes": ["Another cut of this face gives 0.88 J/m².", "Another cut of this face, which the learned potential puts about as low or lower, wasn't calculated to the end or failed a check."]}, "run_times": {"this_property": ["The learned potential PET-OMat, first guess at the structure, which DFT may not use (9 atoms): 10 s on 4 vCPUs (AMD EPYC).", "The learned potential PET-OMat, screening and relaxations of candidate slabs, 4 runs (at most 112 atoms): from 31 s (1 face) to 3.0 min (15 faces) on 16 vCPUs, summing to 5.2 min.", "r²SCAN+rVV10 relaxation in a fixed cell, 5 runs (cell with vacuum): from 25 s (18 atoms, 64 k-points, 5 steps) to 3.2 min (54 atoms, 16 k-points, 6 steps) on 16 vCPUs, summing to 8.6 min.", "r²SCAN+rVV10 single point, 9 runs: from 34 s (9 atoms, 1,152 k-points) to 3.3 min (54 atoms, 36 k-points, cell with vacuum) on 16 vCPUs, summing to 12 min.", "Together these used 6.9 vCPU-hours.", "These runs were for 5 cuts of its faces together."]}}